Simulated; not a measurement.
{"formula": "Na3AuIn3O8", "space_group": "C2/m", "property": "relaxed structure and formation energy", "method": {"name": "r²SCAN", "program": "dft", "known_error": "On oxides and halides in our tests, it missed measured formation enthalpies by 0.07 eV per atom and volumes by 1% on average. Its competing phases and elements may have used any of our builds. Put on one zero, their energies agreed within 0.13 meV per atom in nine of ten, but about one magnetic run in fifty ended in another state."}, "notes": ["The values with spin–orbit coupling rest on a further run, with no atom moved and the spins started along c. All the others leave it out.", "The hull is built from a list of measured and predicted phases of these elements, in the same method. Most of those were relaxed by a learned potential and then loosely by DFT, which in a few left the potential's cell as it was.", "In our tests the cohesive energies of 22 transition metals missed by 0.4 eV per atom on average, and a compound carries its elements' errors in proportion.", "A label such as Na1 counts that element's sites, in the structure's order.", "The formation energy is relative to bcc Na, fcc Au, tetragonal In and O₂ molecules.", "Our list of phases has no other structure of this formula, so none was compared.", "Its gap is called direct or indirect in the zone of the magnetic cell, which is twice as large as the crystal's primitive cell and folds its bands.", "r²SCAN can choose the wrong magnetic order, or give one to a crystal that really has none."], "caution": "Some of these results are doubtful; see the notes after them.", "values": {"formation_energy_eV_per_atom": -1.487, "energy_above_hull_meV_per_atom": 67, "cohesive_energy_eV_per_atom": 3.93, "band_gap_eV": 0.66, "gap_is_direct": false, "least_direct_gap_eV": 1.05, "density_g_per_cm3": 6.22, "volume_Å3_per_atom": 13.14, "magnetic_order": "antiferromagnetic", "kind_of_order_is_decided_in_this_method": true, "net_moment_μB_per_formula_unit": 0.0, "formation_energy_with_spin_orbit_eV_per_atom": -1.495, "band_gap_with_spin_orbit_eV": 0.64, "dimensions_of_bonding": 3, "is_polar": false, "nearest_neighbours_Å": {"Au–O": 2.03, "In–O": 2.16, "Na–O": 2.41}, "neighbours": {"Na1 and Na2": "6 O at 2.41 to 2.50 Å [NaO₆ octahedron, angles 76 to 104°]", "Au": "6 O (4 at 2.03 and 2 at 2.32 Å)", "In1 and In2": "6 O at 2.16 to 2.24 Å [InO₆ octahedron, angles 78 to 102°]", "O1": "2 In at 2.16 Å, 1 Au at 2.32 Å and 2 Na at 2.43 Å", "O2": "3 In (1 at 2.19 and 2 at 2.20 Å) and 3 Na (2 at 2.41 and 1 at 2.50 Å)", "O3": "1 Au at 2.03 Å, 2 In at 2.21 and 2.24 Å and 2 Na at 2.41 and 2.48 Å"}, "shortest_distances_of_other_pairs_Å": {"Na–Na": 3.2, "Au–In": 3.2, "In–In": 3.2, "Na–Au": 3.28, "Na–In": 3.28}, "lowest_mixture_of_other_formulas": [{"formula": "NaInO2", "space_group": "R-3m", "share_of_atoms": 0.533, "formation_energy_eV_per_atom": -1.88, "structure_is_from": "the Materials Project"}, {"formula": "NaAuO2", "space_group": "P2_1/c", "share_of_atoms": 0.267, "formation_energy_eV_per_atom": -0.905, "structure_is_by_analogy": true}, {"formula": "In2O3", "space_group": "Ia-3", "share_of_atoms": 0.167, "formation_energy_eV_per_atom": -1.851, "structure_is_from": "the Materials Project"}, {"formula": "O2", "space_group": "C2/m", "share_of_atoms": 0.033, "formation_energy_eV_per_atom": -0.028, "structure_is_from": "the Materials Project"}], "energy_above_that_mixture_meV_per_atom": 67}, "structure": {"cell": {"a": 11.325, "b": 6.407, "c": 6.569, "beta": 124.22}, "sites": [["Na", "2a", 0, 0, 0], ["Na", "4e", 0.25, 0.25, 0], ["Au", "2c", 0, 0, 0.5], ["In", "2d", 0, 0.5, 0.5], ["In", "4f", 0.25, 0.25, 0.5], ["O", "4i", 0.2477, 0, 0.7192], ["O", "4i", 0.2661, 0, 0.288], ["O", "8j", 0.0123, 0.2315, 0.3011]], "relaxed_in": "r²SCAN", "before_relaxation": {"source": "a calculated one from the Alexandria database", "space_group": "C2/m", "cell": {"a": 11.296, "b": 6.594, "c": 6.722, "beta": 124.53}, "sites": [["Na", "2a", 0, 0, 0], ["Na", "4e", 0.25, 0.25, 0], ["Au", "2c", 0, 0, 0.5], ["In", "2d", 0, 0.5, 0.5], ["In", "4f", 0.25, 0.25, 0.5], ["O", "4i", 0.2214, 0, 0.6995], ["O", "4i", 0.2607, 0, 0.288], ["O", "8j", 0.0126, 0.2472, 0.293]]}}, "notes_on_the_results": {"notes": ["DFT reaches this structure both by itself and after a learned potential has taken the relaxation's first steps. No distortion of lower symmetry was looked for, except any that an order of spins or orbitals brings, so the crystal may be unstable against one.", "Through its 6 O, each Na shares edges with 4 Na, 2 Au and 4 In, and corners with 6 In. Through its 6 O, Au shares edges with 6 Na and 6 In. Through its 6 O, each In shares edges with 4 Na, 2 Au and 4 In, and corners with 6 Na.", "Without a U, the gap in r²SCAN of a compound with moments on an open d shell can be several times too narrow."]}, "run_times": {"relaxation_and_ground_state": ["The learned potential PET-MAD, first guess at the structure, which DFT may not use (15 atoms): 15 s on 4 vCPUs (AMD EPYC).", "r²SCAN single point, 3 runs (15 atoms): from 14 s (48 k-points, spin-polarised) to 31 s (5×5×5 k-mesh, light settings) on 4 vCPUs (Intel Xeon), summing to 59 s.", "r²SCAN single point, 11 runs (spin-polarised, light settings): from 5 s (15 atoms, 144 k-points) to 21 s (30 atoms, 72 k-points) on 16 vCPUs, summing to 2.2 min.", "r²SCAN relaxation, 5 runs (spin-polarised): from 13 s (15 atoms, 192 k-points, 8 steps) to 86 s (30 atoms, 96 k-points, 9 steps) on 16 vCPUs, summing to 3.4 min.", "r²SCAN single point with band energies, 4 runs (30 atoms, spin-polarised): from 17 s (96 k-points, bands at 15 k-points) to 55 s (96 k-points, bands at 46 k-points) on 16 vCPUs, summing to 2.3 min.", "r²SCAN+SOC single point with band energies (30 atoms, 36 k-points, bands at 15 k-points): 56 s on 16 vCPUs (Intel Xeon).", "Together these used 2.4 vCPU-hours."]}}